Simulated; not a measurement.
{"material": "amorphous SiO₂/largely crystalline HfO₂ with an oxide layer of 75% Ba and 25% Mg", "family": "dipole layers between amorphous silica and largely crystalline hafnia", "design": {"dopant": "Ba", "codopant": "Mg", "share": 25}, "added_cations_1e14_per_cm2": {"Ba": 5.44, "Mg": 1.81}, "method": "Learned potentials made this structure. NEP89 quenched the two films, and PET-MAD relaxed them, and then, with every mass set to 25 u, melted the middle of the stack at 5000 K, held it at 3200 K for 4.5 ps, cooled it to 1400 K in 9 ps and then to 100 K, and relaxed it. r²SCAN at 500 eV (PAW, Γ point, dipole correction) then relaxed it for up to 12 steps, towards 0.12 eV/Å. Atoms tagged 0 stayed where the potentials put them, and those tagged 2 moved as one body. The undoped stacks' and crystalline oxides' values were calculated beforehand in the DFT code, with the same PAW files. A threshold shift is the vacuum step of a blank, which is the same stack with a layer of HfO₂, less this stack's.", "check_against_measurements": "This method missed its check: for six elements, differences between mean shifts were 0.32 V off, where 0.25 was allowed and predicting no change gives 0.44. That supports a large change's direction, and not its size. The other quantities are unchecked. No measured shift was compared for Ba.", "limits": "There is no silicon channel, gate metal or fixed charge, and the layer was put at the interface by hand. The potentials have no explicit long-range electrostatics. PET-MAD's energies favour large dipoles more than r²SCAN's do, so it probably exaggerates differences between layers. The slab's free faces can set its gap. The melt's height is fixed by an assumed volume for each oxide, which the added thickness mostly repeats.", "note": "This is one small glass. Its step scatters from glass to glass by 0.6 to 1.2 V, depending on the layer, so only the mean of many is a prediction. A state's shares are as the DFT code divides it among the atoms, and another division would give other shares.", "zero_of_the_shifts": "The blank only adds HfO₂ to HfO₂, which should shift nothing, yet its vacuum step lies 0.26 ± 0.05 V from that of the stack with no layer, for an unknown cause. So the zero of these shifts is unsure by about that much, and those from the blank were mostly more negative than the measured ones.", "threshold_shift_of_all_cells_V": {"mean": -1.314, "standard_error": 0.082, "cells": 126, "mean_from_the_stack_with_no_layer": -1.048}, "r2SCAN": {"vacuum_step_hafnia_less_silica_eV": -0.109, "slab_gap_eV": 3.706, "highest_filled_state_shares": {"O": 0.95, "Si": 0.02, "Hf": 0.01, "Ba": 0.02, "Mg": 0.01}, "lowest_empty_state_shares": {"O": 0.67, "Si": 0.22, "Hf": 0.0, "Ba": 0.05, "Mg": 0.05}, "threshold_shift_V": -1.518, "largest_force_left_eV_per_angstrom": 0.109, "dopants": {"Ba": {"effective_coordination_number": 5.35, "oxygen_bond_angstrom": 2.691, "share_of_its_oxygens_on_Si": 0.61, "share_of_its_oxygens_on_Hf": 0.48}, "Mg": {"effective_coordination_number": 3.2, "oxygen_bond_angstrom": 1.943, "share_of_its_oxygens_on_Si": 1.0, "share_of_its_oxygens_on_Hf": 0.0}}, "Si_O_Si_bridges": 42, "oxygens_on_one_Si": 12, "O_O_bonds": 0}, "structure_from_the_learned_potentials": {"cell_angstrom": [10.5, 10.5, 30.0], "elements": "O O O Si O Si Si Si O O O O O O Si O Si Si O O O O O O Si O Si O O Si Si Si O Si O O O Si Si O O O O O O O O Si O O O Si O Si O O O O O O Si O Si O Si O Si O Si O Si O O O O O O O Hf O O O O O O Hf Hf Hf O Hf O Hf O O Hf O O O O O O O O O O Hf O O Hf O O O O Hf O Hf Hf O O O O Hf O Hf O O Hf O O O Hf Hf O O Hf Hf Hf Hf O Hf Hf O O Hf O O Ba O Ba Mg O Ba Ba O Ba O Ba O Mg O", "tags": "1010001111111110011110001100010101011111001110111010111000000010011100001121121121221222111112221212112112221122111122222121122111112122222122211111111111111111", "positions_angstrom": [[1.733, 9.134, 12.402], [4.009, 0.845, 6.084], [7.084, 3.26, 12.367], [4.506, 9.771, 6.199], [3.148, 3.468, 6.551], [2.521, 4.906, 7.148], [3.191, 5.156, 10.118], [8.546, 3.018, 9.412], [6.894, 2.714, 15.826], [9.946, 7.415, 12.406], [4.064, 3.859, 10.499], [1.845, 6.586, 12.731], [2.401, 1.865, 10.342], [7.393, 8.69, 13.824], [5.33, 2.608, 16.201], [4.399, 2.02, 8.444], [7.486, 9.611, 6.39], [3.856, 2.323, 9.996], [5.061, 1.189, 17.096], [4.84, 1.653, 11.148], [2.467, 0.843, 13.426], [7.993, 0.663, 6.249], [10.472, 0.589, 6.633], [8.596, 8.468, 5.976], [5.414, 0.192, 11.43], [6.269, 7.712, 11.814], [9.773, 7.464, 6.532], [3.448, 8.718, 5.488], [9.188, 4.302, 8.661], [7.968, 1.885, 12.18], [3.411, 1.947, 7.146], [6.694, 7.292, 13.451], [0.634, 7.739, 5.642], [9.21, 5.942, 12.495], [2.069, 1.305, 7.805], [3.122, 9.044, 14.663], [1.711, 4.947, 10.795], [1.02, 7.754, 11.952], [1.489, 4.999, 12.432], [7.049, 3.529, 9.748], [2.666, 6.396, 6.44], [0.243, 10.16, 9.029], [8.974, 8.974, 10.409], [5.948, 5.395, 11.108], [10.388, 4.874, 12.876], [9.349, 5.873, 6.459], [5.719, 9.838, 10.111], [2.996, 9.825, 13.298], [0.894, 7.881, 10.342], [8.902, 1.745, 8.527], [7.963, 6.153, 13.502], [9.834, 4.478, 7.173], [3.823, 6.554, 10.713], [7.128, 4.367, 11.15], [8.506, 5.268, 11.185], [1.863, 9.152, 7.328], [10.144, 7.732, 8.109], [6.03, 9.548, 5.617], [9.42, 3.087, 6.367], [0.948, 4.583, 7.322], [9.185, 1.55, 6.927], [3.348, 5.159, 8.505], [5.428, 6.844, 10.67], [7.209, 9.273, 7.953], [2.166, 7.961, 6.213], [4.422, 9.877, 12.408], [10.208, 8.641, 9.469], [5.566, 6.606, 14.284], [1.078, 0.036, 7.689], [4.611, 9.432, 7.796], [5.838, 8.989, 8.751], [5.655, 7.423, 9.14], [9.289, 4.489, 17.241], [6.019, 9.62, 18.871], [1.778, 4.397, 24.46], [0.822, 9.549, 18.716], [8.791, 10.0, 19.325], [4.217, 0.888, 24.51], [10.19, 0.882, 18.794], [8.352, 4.66, 20.15], [1.813, 2.65, 22.503], [3.314, 0.869, 20.674], [1.777, 0.897, 24.456], [7.03, 7.891, 24.461], [8.861, 2.308, 19.4], [5.654, 4.391, 22.987], [0.406, 4.393, 22.984], [8.323, 6.14, 24.084], [0.659, 4.342, 20.849], [7.256, 2.839, 20.416], [6.256, 0.892, 20.79], [1.969, 6.175, 20.287], [5.935, 6.08, 18.829], [4.22, 4.39, 24.511], [5.654, 0.889, 22.988], [9.467, 0.892, 24.512], [5.002, 7.905, 16.935], [1.815, 9.641, 22.502], [10.115, 0.847, 16.863], [9.47, 4.392, 24.51], [8.714, 7.81, 17.433], [0.66, 7.947, 20.856], [9.786, 2.644, 22.694], [0.851, 2.681, 18.737], [0.414, 6.175, 18.908], [8.321, 9.639, 24.086], [9.791, 9.645, 22.697], [4.538, 2.639, 22.697], [7.229, 9.475, 20.414], [3.143, 4.438, 20.495], [7.064, 6.142, 22.501], [9.789, 6.142, 22.691], [3.151, 7.869, 20.416], [4.539, 4.379, 18.962], [5.861, 7.895, 20.832], [9.994, 4.226, 19.0], [8.32, 2.642, 24.087], [4.539, 9.638, 22.694], [7.066, 9.636, 22.503], [7.029, 4.394, 24.457], [1.779, 7.89, 24.454], [4.771, 0.941, 19.149], [1.815, 6.138, 22.498], [9.882, 8.03, 18.952], [2.335, 3.991, 13.273], [4.54, 6.139, 22.694], [0.403, 0.895, 22.987], [5.976, 2.75, 18.987], [3.493, 9.776, 18.698], [5.863, 4.43, 20.884], [2.113, 9.63, 20.344], [2.109, 2.623, 20.376], [9.471, 7.89, 24.507], [8.938, 2.363, 10.881], [0.406, 7.891, 22.982], [5.658, 7.889, 22.987], [3.07, 6.139, 24.083], [3.069, 2.641, 24.086], [4.219, 7.889, 24.511], [7.07, 6.164, 20.449], [3.071, 9.638, 24.085], [7.063, 2.64, 22.504], [7.026, 0.89, 24.457], [4.614, 7.911, 18.821], [3.336, 6.122, 18.574], [3.473, 2.557, 18.822], [9.369, 2.747, 15.425], [9.007, 1.358, 13.227], [3.45, 6.527, 15.553], [3.493, 2.49, 13.312], [4.866, 4.065, 16.928], [0.595, 0.932, 11.506], [7.176, 5.712, 16.497], [4.312, 2.36, 14.971], [2.578, 0.438, 16.378], [8.392, 7.684, 20.318], [7.172, 9.718, 16.451], [0.725, 0.881, 20.76], [7.932, 9.17, 11.983], [6.972, 0.532, 11.934]]}, "structure_after_r2SCAN": {"cell_angstrom": [10.5, 10.5, 30.0], "elements": "O O O Si O Si Si Si O O O O O O Si O Si Si O O O O O O Si O Si O O Si Si Si O Si O O O Si Si O O O O O O O O Si O O O Si O Si O O O O O O Si O Si O Si O Si O Si O Si O O O O O O O Hf O O O O O O Hf Hf Hf O Hf O Hf O O Hf O O O O O O O O O O Hf O O Hf O O O O Hf O Hf Hf O O O O Hf O Hf O O Hf O O O Hf Hf O O Hf Hf Hf Hf O Hf Hf O O Hf O O Ba O Ba Mg O Ba Ba O Ba O Ba O Mg O", "tags": "1010001111111110011110001100010101011111001110111010111000000010011100001121121121221222111112221212112112221122111122222121122111112122222122211111111111111111", "positions_angstrom": [[1.825, 9.18, 12.455], [4.009, 0.845, 6.084], [7.145, 3.306, 12.371], [4.506, 9.771, 6.199], [3.148, 3.468, 6.551], [2.521, 4.906, 7.148], [3.213, 5.17, 10.119], [8.579, 3.012, 9.432], [7.3, 3.222, 15.645], [10.042, 7.461, 12.391], [4.093, 3.878, 10.505], [1.925, 6.606, 12.709], [2.375, 1.939, 10.269], [7.484, 8.742, 13.76], [5.749, 3.027, 16.046], [4.399, 2.02, 8.444], [7.486, 9.611, 6.39], [3.855, 2.348, 9.987], [5.569, 1.619, 16.963], [4.82, 1.66, 11.138], [2.675, 0.943, 13.405], [7.993, 0.663, 6.249], [10.472, 0.589, 6.633], [8.596, 8.468, 5.976], [5.452, 0.222, 11.412], [6.316, 7.747, 11.774], [9.773, 7.464, 6.532], [3.448, 8.718, 5.488], [9.188, 4.302, 8.661], [8.015, 1.928, 12.207], [3.411, 1.947, 7.146], [6.754, 7.355, 13.408], [0.634, 7.739, 5.642], [9.273, 6.009, 12.45], [2.069, 1.305, 7.805], [3.256, 9.176, 14.71], [1.73, 4.982, 10.778], [1.118, 7.804, 11.964], [1.53, 5.029, 12.422], [7.087, 3.524, 9.772], [2.666, 6.396, 6.44], [0.243, 10.16, 9.029], [8.981, 8.929, 10.383], [5.993, 5.41, 11.101], [10.427, 4.927, 12.86], [9.349, 5.873, 6.459], [5.756, 9.877, 10.085], [3.11, 9.891, 13.321], [0.972, 7.955, 10.348], [8.902, 1.745, 8.527], [8.031, 6.223, 13.451], [9.834, 4.478, 7.173], [3.855, 6.559, 10.719], [7.19, 4.402, 11.151], [8.564, 5.312, 11.151], [1.863, 9.152, 7.328], [10.144, 7.732, 8.109], [6.03, 9.548, 5.617], [9.42, 3.087, 6.367], [0.948, 4.583, 7.322], [9.185, 1.55, 6.927], [3.348, 5.159, 8.505], [5.46, 6.853, 10.676], [7.209, 9.273, 7.953], [2.166, 7.961, 6.213], [4.509, 9.866, 12.395], [10.242, 8.641, 9.474], [5.636, 6.673, 14.236], [1.078, 0.036, 7.689], [4.611, 9.432, 7.796], [5.838, 8.989, 8.751], [5.655, 7.423, 9.14], [9.9, 4.851, 17.035], [6.607, 10.043, 18.729], [2.384, 4.848, 24.33], [1.417, 9.995, 18.569], [9.393, 10.442, 19.214], [4.823, 1.339, 24.38], [10.776, 1.332, 18.676], [8.909, 5.118, 19.917], [2.419, 3.101, 22.373], [3.903, 1.301, 20.558], [2.383, 1.348, 24.326], [7.636, 8.342, 24.33], [9.449, 2.757, 19.26], [6.26, 4.842, 22.856], [1.012, 4.844, 22.854], [8.929, 6.591, 23.954], [1.23, 4.798, 20.704], [7.837, 3.288, 20.268], [6.847, 1.341, 20.636], [2.524, 6.616, 20.168], [6.491, 6.515, 18.703], [4.826, 4.841, 24.38], [6.26, 1.34, 22.858], [10.073, 1.344, 24.382], [5.511, 8.314, 16.824], [2.421, 10.092, 22.372], [10.772, 1.316, 16.739], [10.076, 4.843, 24.38], [9.288, 8.234, 17.289], [1.245, 8.396, 20.714], [10.392, 3.096, 22.564], [1.448, 3.127, 18.615], [0.972, 6.619, 18.769], [8.927, 10.09, 23.956], [10.397, 10.096, 22.566], [5.144, 3.09, 22.567], [7.816, 9.921, 20.279], [3.724, 4.887, 20.397], [7.67, 6.593, 22.371], [10.395, 6.593, 22.561], [3.736, 8.304, 20.302], [5.104, 4.806, 18.874], [6.448, 8.342, 20.693], [10.576, 4.665, 18.823], [8.926, 3.093, 23.957], [5.145, 10.09, 22.564], [7.672, 10.087, 22.373], [7.635, 4.845, 24.327], [2.385, 8.341, 24.324], [5.347, 1.379, 19.024], [2.421, 6.589, 22.368], [10.444, 8.484, 18.801], [2.313, 3.95, 13.232], [5.146, 6.59, 22.564], [1.009, 1.346, 22.857], [6.573, 3.208, 18.828], [4.08, 10.206, 18.598], [6.454, 4.87, 20.753], [2.694, 10.066, 20.224], [2.684, 3.067, 20.262], [10.077, 8.341, 24.377], [8.998, 2.371, 10.897], [1.012, 8.342, 22.852], [6.264, 8.34, 22.857], [3.676, 6.59, 23.952], [3.675, 3.092, 23.955], [4.825, 8.34, 24.381], [7.649, 6.607, 20.319], [3.677, 10.089, 23.954], [7.669, 3.091, 22.374], [7.632, 1.341, 24.327], [5.192, 8.346, 18.736], [3.883, 6.553, 18.475], [4.06, 2.996, 18.746], [9.795, 3.057, 15.275], [9.033, 1.388, 13.269], [3.715, 6.769, 15.759], [3.682, 2.626, 13.286], [5.281, 4.462, 16.811], [0.69, 0.995, 11.611], [7.653, 5.996, 16.388], [4.696, 2.716, 14.845], [3.009, 0.74, 16.348], [8.961, 8.124, 20.163], [7.541, 9.993, 16.257], [1.306, 1.323, 20.622], [7.97, 9.244, 11.94], [7.003, 0.594, 11.911]]}, "run_times": ["melt and quench of 2 cells with the learned potential PET-MAD, 64 runs (160 atoms): 1,938 to 5,224 s each on 4 vCPUs (AMD EPYC, Intel Xeon).", "r²SCAN relaxation, 127 runs (160 atoms): 118 to 1,087 s each on 16 vCPUs (AMD EPYC, Intel Xeon).", "HSE06 single point, 4 runs (160 atoms): 480 to 941 s each on 16 vCPUs (AMD EPYC, Intel Xeon)."]}